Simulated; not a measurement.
{"material": "amorphous SiO₂/largely crystalline HfO₂ with an oxide layer of 50% Al and 50% Zr", "family": "dipole layers between amorphous silica and largely crystalline hafnia", "design": {"dopant": "Al", "codopant": "Zr", "share": 50}, "added_cations_1e14_per_cm2": {"Al": 3.63, "Zr": 3.63}, "method": "Learned potentials made this structure. NEP89 quenched the two films, and PET-MAD relaxed them, and then, with every mass set to 25 u, melted the middle of the stack at 5000 K, held it at 3200 K for 4.5 ps, cooled it to 1400 K in 9 ps and then to 100 K, and relaxed it. r²SCAN at 500 eV (PAW, Γ point, dipole correction) then relaxed it for up to 12 steps, towards 0.12 eV/Å. Atoms tagged 0 stayed where the potentials put them, and those tagged 2 moved as one body. The undoped stacks' and crystalline oxides' values were calculated beforehand in the DFT code, with the same PAW files. A threshold shift is the vacuum step of a blank, which is the same stack with a layer of HfO₂, less this stack's.", "check_against_measurements": "This method missed its check: for six elements, differences between mean shifts were 0.32 V off, where 0.25 was allowed and predicting no change gives 0.44. That supports a large change's direction, and not its size. The other quantities are unchecked. Measured with Al alone, in other stacks: +40 mV for each 10¹⁴/cm² (Suarez-Segovia et al., IEEE Electron Device Letters), and +0.12 V for 0.56 nm of its oxide (Zheng et al., IEEE Transactions on Electron Devices, 2022). No measured shift was compared for Zr.", "limits": "There is no silicon channel, gate metal or fixed charge, and the layer was put at the interface by hand. The potentials have no explicit long-range electrostatics. PET-MAD's energies favour large dipoles more than r²SCAN's do, so it probably exaggerates differences between layers. The slab's free faces can set its gap. The melt's height is fixed by an assumed volume for each oxide, which the added thickness mostly repeats.", "note": "This is one small glass. Its step scatters from glass to glass by 0.6 to 1.2 V, depending on the layer, so only the mean of many is a prediction. A state's shares are as the DFT code divides it among the atoms, and another division would give other shares.", "zero_of_the_shifts": "The blank only adds HfO₂ to HfO₂, which should shift nothing, yet its vacuum step lies 0.26 ± 0.05 V from that of the stack with no layer, for an unknown cause. So the zero of these shifts is unsure by about that much, and those from the blank were mostly more negative than the measured ones.", "threshold_shift_of_all_cells_V": {"mean": 0.092, "standard_error": 0.076, "cells": 128, "mean_from_the_stack_with_no_layer": 0.357}, "r2SCAN": {"vacuum_step_hafnia_less_silica_eV": -1.685, "slab_gap_eV": 4.321, "highest_filled_state_shares": {"O": 0.95, "Si": 0.03, "Hf": 0.01, "Zr": 0.0, "Al": 0.01}, "lowest_empty_state_shares": {"O": 0.4, "Si": 0.0, "Hf": 0.58, "Zr": 0.01, "Al": 0.0}, "threshold_shift_V": 0.709, "largest_force_left_eV_per_angstrom": 0.057, "dopants": {"Al": {"effective_coordination_number": 4.17, "oxygen_bond_angstrom": 1.781, "share_of_its_oxygens_on_Si": 0.21, "share_of_its_oxygens_on_Hf": 0.71}, "Zr": {"effective_coordination_number": 5.36, "oxygen_bond_angstrom": 2.084, "share_of_its_oxygens_on_Si": 0.3, "share_of_its_oxygens_on_Hf": 0.65}}, "Si_O_Si_bridges": 41, "oxygens_on_one_Si": 13, "O_O_bonds": 0}, "structure_from_the_learned_potentials": {"cell_angstrom": [10.5, 10.5, 29.0], "elements": "O O O O O O Si O Si Si Si O O O O O Si Si Si O O O O O O Si Si Si O O O Si O O O O Si O O O O Si O O O O Si Si O O Si Si O O Si O O O O O Si Si Si Si O O O Si O O O Si O O Hf O O Hf O Hf O O O Hf O Hf O O O O Hf O Hf Hf Hf Hf O O O O O O Hf O O O Hf O Hf O O O O Hf O O Hf Hf O O O Hf O O Hf O Hf O O O Hf Hf O O O Hf Hf O O O O Hf O O O O O O Zr Zr O O O O Al O O O O O Al Al Zr O Zr Al", "tags": "1011100110110100010100100110001000010111100100001000111100111110010101012111221222212211122121112112112221111211222212122112211221112212211122211111111111111111111111", "positions_angstrom": [[7.98, 2.696, 9.824], [5.072, 6.774, 6.552], [5.361, 6.47, 10.176], [8.25, 4.145, 11.891], [10.39, 0.194, 14.148], [7.881, 7.636, 6.215], [1.552, 8.604, 6.558], [7.747, 7.875, 10.688], [4.009, 5.604, 9.94], [4.148, 9.952, 6.39], [8.034, 9.416, 11.17], [3.012, 6.485, 10.869], [2.979, 3.093, 6.46], [10.051, 8.218, 15.516], [3.766, 5.393, 8.282], [9.77, 1.144, 8.647], [4.413, 2.364, 6.691], [6.838, 3.058, 17.63], [8.202, 1.289, 9.051], [3.888, 4.125, 10.63], [1.189, 4.68, 8.041], [5.832, 3.13, 6.383], [1.704, 0.356, 12.378], [2.469, 7.542, 7.422], [9.342, 5.638, 5.494], [1.531, 6.772, 11.428], [3.531, 0.493, 12.002], [9.357, 4.074, 5.941], [6.7, 7.83, 8.407], [0.802, 9.751, 7.421], [0.72, 6.733, 10.026], [0.252, 5.694, 8.902], [4.373, 0.968, 5.843], [9.897, 6.681, 7.902], [2.63, 5.498, 5.959], [5.68, 3.856, 12.377], [3.447, 0.871, 8.844], [7.016, 9.629, 12.385], [0.834, 9.919, 10.018], [3.732, 2.045, 12.398], [7.55, 5.433, 9.634], [7.42, 2.819, 6.663], [1.883, 1.278, 8.661], [3.244, 4.398, 13.31], [0.444, 3.66, 5.853], [4.423, 2.023, 8.279], [1.805, 4.212, 6.585], [0.62, 0.262, 8.66], [4.953, 8.472, 16.159], [3.784, 10.035, 7.983], [9.432, 7.019, 6.362], [6.34, 7.835, 6.829], [4.288, 9.897, 12.842], [9.917, 4.584, 9.786], [6.86, 6.892, 9.733], [6.607, 2.218, 19.096], [8.34, 2.939, 5.255], [7.462, 1.465, 7.596], [6.924, 1.957, 16.524], [3.671, 0.439, 10.396], [4.113, 3.619, 12.18], [8.424, 4.209, 10.271], [1.131, 1.152, 13.891], [3.541, 6.37, 7.007], [8.438, 3.956, 7.339], [7.785, 10.5, 9.949], [2.795, 9.296, 5.685], [7.158, 3.733, 13.042], [5.598, 9.187, 6.265], [9.556, 9.603, 11.765], [0.24, 7.899, 5.818], [0.66, 9.643, 11.584], [7.826, 3.177, 21.727], [0.317, 3.354, 18.227], [8.065, 6.848, 19.512], [5.316, 3.765, 17.671], [7.825, 10.178, 21.728], [3.987, 1.423, 22.224], [5.244, 0.388, 14.978], [1.322, 6.672, 23.319], [7.87, 1.425, 23.684], [10.354, 6.674, 21.925], [10.353, 3.174, 21.927], [3.64, 10.182, 15.975], [2.617, 4.923, 23.695], [1.322, 3.172, 23.32], [1.278, 8.794, 19.813], [8.638, 6.808, 17.556], [3.243, 0.859, 17.557], [7.869, 4.925, 23.682], [6.577, 3.172, 23.314], [8.983, 8.573, 20.069], [9.239, 4.923, 22.212], [7.325, 0.322, 19.508], [1.294, 3.26, 19.964], [6.064, 9.172, 13.998], [0.176, 1.423, 23.74], [9.127, 5.228, 19.833], [2.855, 3.325, 18.599], [5.43, 1.422, 23.745], [5.739, 9.757, 18.875], [2.958, 8.918, 17.703], [1.323, 10.172, 23.32], [0.175, 4.924, 23.741], [2.576, 6.676, 21.738], [1.28, 1.03, 19.322], [1.269, 7.905, 16.531], [4.946, 5.804, 15.783], [10.246, 10.058, 19.247], [10.352, 10.172, 21.929], [9.166, 1.12, 20.121], [8.493, 10.264, 18.034], [5.1, 10.173, 21.932], [6.576, 6.672, 23.313], [2.617, 1.426, 23.696], [5.429, 8.422, 23.745], [2.125, 6.895, 19.658], [9.24, 1.423, 22.212], [0.46, 9.613, 17.373], [2.574, 3.177, 21.737], [7.827, 6.677, 21.727], [4.674, 3.147, 19.557], [10.032, 5.481, 15.739], [2.617, 8.425, 23.694], [3.989, 8.422, 22.222], [6.212, 6.792, 18.988], [9.785, 5.015, 17.749], [5.429, 4.922, 23.745], [7.869, 8.424, 23.682], [2.616, 8.633, 15.115], [2.894, 10.204, 19.407], [4.93, 8.034, 18.248], [0.175, 8.422, 23.742], [5.1, 3.173, 21.932], [2.199, 3.658, 16.029], [6.576, 10.172, 23.314], [9.24, 8.423, 22.212], [7.31, 2.261, 13.657], [3.977, 1.346, 20.16], [3.794, 8.337, 20.054], [5.101, 6.672, 21.931], [3.987, 4.922, 22.224], [2.574, 10.179, 21.738], [1.307, 5.126, 20.17], [7.65, 10.23, 15.022], [8.022, 4.093, 17.594], [3.49, 6.391, 18.182], [1.021, 5.813, 12.625], [1.558, 2.016, 17.07], [1.471, 4.623, 14.174], [5.084, 7.334, 13.778], [7.418, 7.429, 14.942], [2.439, 6.191, 15.533], [7.19, 4.84, 14.204], [6.789, 1.292, 14.973], [4.201, 4.864, 20.231], [1.403, 8.294, 12.007], [0.906, 2.732, 13.677], [2.229, 0.954, 15.108], [0.848, 6.59, 18.015], [6.233, 6.185, 14.603], [8.889, 6.907, 15.754], [3.6, 4.853, 16.931], [10.288, 1.51, 16.438], [9.471, 10.272, 15.919], [3.876, 7.27, 15.112]]}, "structure_after_r2SCAN": {"cell_angstrom": [10.5, 10.5, 29.0], "elements": "O O O O O O Si O Si Si Si O O O O O Si Si Si O O O O O O Si Si Si O O O Si O O O O Si O O O O Si O O O O Si Si O O Si Si O O Si O O O O O Si Si Si Si O O O Si O O O Si O O Hf O O Hf O Hf O O O Hf O Hf O O O O Hf O Hf Hf Hf Hf O O O O O O Hf O O O Hf O Hf O O O O Hf O O Hf Hf O O O Hf O O Hf O Hf O O O Hf Hf O O O Hf Hf O O O O Hf O O O O O O Zr Zr O O O O Al O O O O O Al Al Zr O Zr Al", "tags": "1011100110110100010100100110001000010111100100001000111100111110010101012111221222212211122121112112112221111211222212122112211221112212211122211111111111111111111111", "positions_angstrom": [[7.998, 2.696, 9.831], [5.072, 6.774, 6.552], [5.406, 6.414, 10.187], [8.204, 4.308, 11.796], [10.264, 0.481, 13.894], [7.881, 7.636, 6.215], [1.552, 8.604, 6.558], [7.75, 7.845, 10.682], [4.004, 5.656, 9.917], [4.148, 9.952, 6.39], [8.012, 9.405, 11.101], [3.054, 6.654, 10.774], [2.979, 3.093, 6.46], [10.066, 8.488, 15.224], [3.766, 5.393, 8.282], [9.77, 1.144, 8.647], [4.413, 2.364, 6.691], [6.9, 3.366, 17.323], [8.202, 1.289, 9.051], [3.758, 4.201, 10.6], [1.189, 4.68, 8.041], [5.832, 3.13, 6.383], [1.636, 0.482, 12.254], [2.469, 7.542, 7.422], [9.342, 5.638, 5.494], [1.566, 6.909, 11.318], [3.443, 0.599, 11.971], [9.357, 4.074, 5.941], [6.7, 7.83, 8.407], [0.802, 9.751, 7.421], [0.733, 6.803, 9.947], [0.252, 5.694, 8.902], [4.373, 0.968, 5.843], [9.897, 6.681, 7.902], [2.63, 5.498, 5.959], [5.634, 3.852, 12.234], [3.447, 0.871, 8.844], [6.944, 9.74, 12.232], [0.807, 9.898, 9.989], [3.608, 2.153, 12.343], [7.581, 5.438, 9.488], [7.42, 2.819, 6.663], [1.883, 1.278, 8.661], [3.249, 4.551, 13.26], [0.444, 3.66, 5.853], [4.423, 2.023, 8.279], [1.805, 4.212, 6.585], [0.62, 0.262, 8.66], [4.965, 8.734, 15.805], [3.784, 10.035, 7.983], [9.432, 7.019, 6.362], [6.34, 7.835, 6.829], [4.155, 10.048, 12.911], [9.945, 4.592, 9.798], [6.876, 6.872, 9.706], [6.695, 2.569, 18.81], [8.34, 2.939, 5.255], [7.462, 1.465, 7.596], [7.093, 2.2, 16.295], [3.69, 0.452, 10.392], [4.044, 3.71, 12.135], [8.427, 4.237, 10.196], [1.034, 1.399, 13.664], [3.541, 6.37, 7.007], [8.438, 3.956, 7.339], [7.788, 10.462, 9.867], [2.795, 9.296, 5.685], [7.113, 3.828, 12.903], [5.598, 9.187, 6.265], [9.52, 9.576, 11.728], [0.24, 7.899, 5.818], [0.616, 9.7, 11.554], [7.911, 3.532, 21.387], [0.36, 3.669, 17.947], [8.124, 7.2, 19.182], [5.361, 4.022, 17.321], [7.91, 10.534, 21.387], [4.072, 1.779, 21.884], [5.268, 0.691, 14.803], [1.407, 7.028, 22.979], [7.954, 1.781, 23.344], [10.439, 7.03, 21.585], [10.438, 3.53, 21.587], [3.614, 10.454, 15.616], [2.702, 5.278, 23.355], [1.407, 3.528, 22.98], [1.354, 9.131, 19.496], [8.709, 7.126, 17.24], [3.299, 1.14, 17.222], [7.954, 5.28, 23.342], [6.662, 3.527, 22.974], [9.067, 8.905, 19.749], [9.324, 5.279, 21.871], [7.372, 0.648, 19.181], [1.349, 3.612, 19.666], [6.048, 9.33, 13.886], [0.261, 1.778, 23.4], [9.188, 5.577, 19.51], [2.92, 3.642, 18.321], [5.515, 1.777, 23.405], [5.798, 10.084, 18.511], [3.004, 9.207, 17.38], [1.408, 10.527, 22.98], [0.26, 5.279, 23.401], [2.661, 7.032, 21.398], [1.362, 1.36, 18.988], [1.286, 8.174, 16.228], [4.943, 6.087, 15.565], [10.323, 10.393, 18.946], [10.437, 10.528, 21.588], [9.231, 1.462, 19.781], [8.548, 10.535, 17.75], [5.185, 10.528, 21.592], [6.661, 7.027, 22.973], [2.702, 1.782, 23.356], [5.514, 8.777, 23.405], [2.187, 7.24, 19.338], [9.324, 1.779, 21.872], [0.514, 9.899, 17.075], [2.659, 3.533, 21.396], [7.912, 7.032, 21.386], [4.754, 3.478, 19.24], [10.083, 5.742, 15.432], [2.702, 8.78, 23.353], [4.074, 8.778, 21.882], [6.277, 7.129, 18.659], [9.829, 5.312, 17.473], [5.514, 5.278, 23.404], [7.954, 8.78, 23.341], [2.605, 8.834, 14.827], [2.994, 10.537, 19.067], [4.984, 8.341, 17.904], [0.26, 8.777, 23.402], [5.185, 3.528, 21.592], [2.189, 3.898, 15.82], [6.661, 10.527, 22.974], [9.325, 8.778, 21.871], [7.384, 2.357, 13.454], [4.075, 1.672, 19.825], [3.882, 8.679, 19.718], [5.186, 7.027, 21.59], [4.072, 5.278, 21.883], [2.659, 10.534, 21.397], [1.373, 5.466, 19.882], [7.624, 10.368, 14.877], [8.044, 4.446, 17.282], [3.547, 6.708, 17.892], [1.009, 5.939, 12.467], [1.566, 2.256, 16.829], [1.395, 4.82, 14.034], [5.09, 7.486, 13.503], [7.426, 7.592, 14.644], [2.436, 6.421, 15.301], [7.083, 4.925, 14.074], [6.832, 1.465, 14.795], [4.304, 5.207, 19.892], [1.437, 8.398, 11.971], [0.832, 2.965, 13.422], [2.144, 1.189, 14.857], [0.902, 6.862, 17.726], [6.214, 6.354, 14.356], [8.927, 7.16, 15.438], [3.594, 5.123, 16.678], [10.291, 1.769, 16.215], [9.465, 10.519, 15.707], [3.855, 7.476, 14.806]]}, "run_times": ["melt and quench of 2 cells with the learned potential PET-MAD, 64 runs (166 atoms): 2,160 to 4,729 s each on 4 vCPUs (Intel Xeon).", "r²SCAN relaxation, 128 runs (166 atoms): 83 to 837 s each on 16 vCPUs (AMD EPYC, Intel Xeon).", "HSE06 single point, 4 runs (166 atoms): 379 to 714 s each on 16 vCPUs (AMD EPYC, Intel Xeon)."]}